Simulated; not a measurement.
{"formula": "Y3RhSi2", "space_group": "Pnma", "property": "relaxed structure and formation energy", "method": {"name": "r²SCAN", "program": "dft", "known_error": "On alloys and other crystals with few anions or none in our tests, it missed measured formation enthalpies by 0.05 eV per atom and volumes by 1.5% on average. Its competing phases and elements may have used any of our builds. Put on one zero, their energies agreed within 0.13 meV per atom in nine of ten, but about one magnetic run in fifty ended in another state."}, "notes": ["A learned potential took the relaxation's first steps, and DFT finished it. No distortion of lower symmetry was looked for, except any that an order of spins or orbitals brings, so the crystal may be unstable against one.", "The hull is built from a list of measured and predicted phases of these elements, in the same method. Most of those were relaxed by a learned potential and then loosely by DFT, which in a few left the potential's cell as it was.", "In our tests the cohesive energies of 22 transition metals missed by 0.4 eV per atom on average, and a compound carries its elements' errors in proportion.", "The states at the Fermi level are averaged over about 0.1 eV.", "A label such as Y1 counts that element's sites, in the structure's order.", "The formation energy is relative to hcp Y (ferromagnetic in r²SCAN, unlike the real metal; the moments lower that metal by about 40 meV per Y atom), fcc Rh and diamond Si.", "Our list of phases has no other structure of this formula, so none was compared."], "caution": "Some of these results are doubtful; see the notes after them.", "structure": {"cell": {"a": 11.533, "b": 4.158, "c": 11.314}, "sites": [["Y", "4c", 0.0569, 0.25, 0.1261], ["Y", "4c", 0.2166, 0.25, 0.8016], ["Y", "4c", 0.3808, 0.25, 0.0567], ["Rh", "4c", 0.1298, 0.25, 0.3671], ["Si", "4c", 0.3062, 0.25, 0.496], ["Si", "4c", 0.4816, 0.25, 0.8122]], "relaxed_in": "r²SCAN", "before_relaxation": {"source": "a calculated one from the Alexandria database", "space_group": "Pnma", "cell": {"a": 11.548, "b": 4.182, "c": 11.248}, "sites": [["Y", "4c", 0.0557, 0.25, 0.1254], ["Y", "4c", 0.2155, 0.25, 0.8021], ["Y", "4c", 0.3794, 0.25, 0.0578], ["Rh", "4c", 0.1303, 0.25, 0.3677], ["Si", "4c", 0.3076, 0.25, 0.4985], ["Si", "4c", 0.4822, 0.25, 0.8128]]}}, "values": {"formation_energy_eV_per_atom": -0.915, "energy_above_hull_meV_per_atom": 16, "cohesive_energy_eV_per_atom": 5.44, "band_gap_eV": 0.0, "states_at_fermi_level_per_eV_per_atom": 0.48, "unenhanced_sommerfeld_coefficient_mJ_per_K2_per_mol_of_atoms": 1.12, "density_g_per_cm3": 5.21, "volume_Å3_per_atom": 22.61, "magnetic_order": "ferromagnetic", "kind_of_order_is_decided_in_this_method": false, "net_moment_μB_per_formula_unit": 0.47, "dimensions_of_bonding": 3, "is_polar": false, "nearest_neighbours_Å": {"Rh–Si": 2.5, "Y–Rh": 2.83}, "neighbours": {"Y1": "1 Rh at 2.85 Å, 5 Si (2 at 2.99, 2 at 3.00 and 1 at 3.20 Å) and 7 Y at 3.77 to 3.88 Å", "Y2": "2 Rh at 2.83 Å, 5 Si (4 at 3.00 to 3.06 and 1 at 3.61 Å) and 3 Y (1 at 3.45 and 2 at 3.64 Å)", "Y3": "3 Rh (2 at 2.99 and 1 at 3.00 Å), 5 Si (1 at 3.00, 2 at 3.01 and 2 at 3.07 Å) and 6 Y at 3.45 to 3.82 Å", "Rh": "3 Si (1 at 2.50 and 2 at 2.52 Å) and 6 Y at 2.83 to 3.00 Å", "Si1": "1 Rh at 2.50 Å and 8 Y (7 at 3.00 to 3.20 and 1 at 3.61 Å)", "Si2": "2 Rh at 2.52 Å (111° apart) and 7 Y at 2.99 to 3.06 Å"}, "lowest_mixture_of_other_formulas": [{"formula": "Y5Si3", "space_group": "P6_3/mcm", "share_of_atoms": 0.513, "formation_energy_eV_per_atom": -0.784, "structure_is_from": "the Materials Project"}, {"formula": "Y4Rh4Si3", "space_group": "C2/c", "share_of_atoms": 0.423, "formation_energy_eV_per_atom": -1.093, "structure_is_by_analogy": true}, {"formula": "Y2RhSi2", "space_group": "C2/m", "share_of_atoms": 0.064, "formation_energy_eV_per_atom": -1.035, "structure_is_from": "the Materials Project"}], "energy_above_that_mixture_meV_per_atom": 16}, "notes_on_the_results": {"notes": ["The relaxed crystal is itself among the listed phases, one from Alexandria.", "The magnetic order is undecided, since a rougher run with opposed spins, which are slight within the atomic spheres, ended near or below parallel spins and wasn't followed up. DFT often gives a metal weak moments that the real one lacks, so this one's may not be real."]}, "run_times": {"relaxation_and_ground_state": ["The learned potential PET-MAD, first guess at the structure, which DFT may not use (24 atoms): 15 s on 4 vCPUs (AMD EPYC).", "r²SCAN single point (24 atoms, 20 k-points, spin-polarised): 29 s on 4 vCPUs (AMD EPYC).", "r²SCAN single point, 14 runs: from 10 s (24 atoms, 84 k-points, light settings) to 88 s (48 atoms, 45 k-points, spin-polarised, light settings) on 16 vCPUs (AMD EPYC), summing to 6.9 min.", "r²SCAN relaxation, 2 runs (24 atoms, 84 k-points): 19 s (5 steps) and 1.9 min (spin-polarised, 6 steps) on 16 vCPUs.", "r²SCAN single point with band energies (24 atoms, 162 k-points, bands at 94 k-points, spin-polarised): 78 s on 16 vCPUs (AMD EPYC).", "Together these used 2.8 vCPU-hours."]}}